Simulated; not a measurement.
{"step": "Ir(C2H5)(CO)3* + H* → Ir(CO)3* + C2H6*", "face": "IrAl(110)", "about": "Part of a network of reactions for the thermal atomic layer deposition of IrAl on itself. The slab was cut from the crystal at rev-vdW-DF2's lattice (a = 3.006 Å), and is 6.5 Å thick, with its lowest 50% of atoms held and Al and Ir outermost. In rev-vdW-DF2 it had the lowest surface energy, by only 1 to 3%, of 8 endings of 5 low-index faces that aren't polar, each in its smallest cell, at chemical potentials midway between those of the film's equilibria with its two neighbouring solids. In rev-vdW-DF2's tests of this slab with Cl, CO and an adatom, a finer k-mesh than the energies' moved an energy of adsorption by up to 0.04 eV (2.2%), a wider cell (where the site was the same) by 0.02 eV (1.0%), and more held layers by 0.08 eV (4.1%), where the percentages are of those energies' mean size.", "method": "Plane-wave PAW DFT in our DFT code. rev-vdW-DF2 made the structures and vibrations, from starts that learned potentials proposed, and r²SCAN+rVV10, optB88-vdW and RPBE are single points on those structures. optB88-vdW is close kin to rev-vdW-DF2, so their agreement shows little, and RPBE has no dispersion, so it binds large fragments too weakly. A star marks what is adsorbed. Each fragment is alone in its cell on a clean face, where a film that grows is crowded and rough. Energies are electronic, with no zero-point energy unless they say so. The slab is Al32Ir32, with its lowest 32 atoms held, in a cell of 1.02 nm² by 25 Å, with a dipole correction. Its k-mesh is 2×2 shifted for structures and 3×3 for energies, which are extrapolated from a Gaussian smearing of 0.2 eV. Each energy had a search for lower electronic states. rev-vdW-DF2's also tested for a magnet, and the other methods have spin only where it found one. Wavenumbers are with the slab held still, so by the reduced mass the stretch of a bond to one of its atoms is too low, by up to about half where that atom is much the lighter. Reactants and products are each at their lowest found, and apart, from runs that aren't among those timed here. Atoms count as bonded within 1.22 times the sum of their covalent radii plus 0.1 Å, and hollows of different stacking aren't told apart.", "search": "The learned potential PET-MAD began 18 scans and 40 guesses with the bonds half made, and refined the lowest, which it also tried at 24 other places. Another learned potential climbed from 32 copies of the lowest tops. DFT tried 3 of the lowest paths, and a lower one may exist. Moves between sites and conformers are taken to be faster than the step. One calculator jumped between all these structures, which is the likely cause of any warning on its trajectory's energy.", "known_errors": ["Against 15 barriers of small molecules on Ru, Rh, Ir and NiAl, derived from measurements (three are those of functionals that match molecular beams, one of them RPBE), the mean absolute error was 0.41 eV (46% of the mean size) in rev-vdW-DF2, 0.50 (55%) in r²SCAN+rVV10, 0.35 (39%) in optB88-vdW and 0.16 (18%) in RPBE. On average rev-vdW-DF2 put the 7 from the gas 0.56 eV (77%) too low, the 5 splittings on the surface 0.29 eV (31%) too low and the 3 recombinations 0.28 eV (22%) too high. In rev-vdW-DF2, 29 differences between them of over 0.2 eV (0.87 on average) were 58% off, and 86% had the right sign. So rev-vdW-DF2 missed our pass mark (0.2 eV and 25%, with differences under 50% off and 85% right in sign). RPBE met it. Trends between faces are barely tested. No measured case had a halogen, a precursor or a large ligand, or was on Mo or a silicide.", "In all 26 whole reactions that were checked against tabulated enthalpies (of metal halides, carbonyls and RuO₄), all four methods put the way from the gaseous precursor to the film too far uphill, by a mean 1.6 to 1.9 eV a molecule (47% to 57% of the mean size). Their spread doesn't show this error, and how it's shared among the steps is unknown.", "A random 162 steps were searched again on PET-MAD alone, about three times as hard and from another seed. In rev-vdW-DF2 its top was over 0.1 eV lower (about 14% of a typical barrier) in 24, and that much higher in 11. Only 10 of the lower ones were converged saddles that lead to the products, and those were at most 0.5 eV lower.", "As a test of the program alone, VASP made r²SCAN+rVV10 single points on the same structures for 1099 steps of smaller fragments without spin. Its barriers differed from our DFT code's by a mean 0.004 eV (0.6% of their mean size), and by at most 0.03."], "outcome": "The top is a saddle that was converged on DFT's forces, with a negative curvature along its mode. DFT relaxations from its two sides gave the structures before and after it. Those could stop at 0.05 eV/Å, so either may be a shelf and no true minimum.", "top_above_the_reactants_eV": {"rev-vdW-DF2": 1.0, "r²SCAN+rVV10": 1.12, "optB88-vdW": 1.01, "RPBE": 1.0, "range": "0.12 eV, 12% of their mean size (0.12 eV without RPBE)"}, "reaction_energy_eV": {"rev-vdW-DF2": -0.06, "r²SCAN+rVV10": 0.11, "optB88-vdW": -0.12, "RPBE": -0.43, "range": "0.54 eV, 300% of their mean size (0.23 eV without RPBE)", "signs": "differ"}, "rates": {"about": "By transition-state theory, at kT/h over the highest in free energy of the top and the two sides, with no tunnelling, diffusion or count of equivalent paths. Where two fragments meet, a constant is per site, and is to be multiplied by both coverages. The adsorbate's atoms vibrate harmonically on a rigid slab, with imaginary modes and those under 50 cm⁻¹ raised to that, which understates the entropy of what is loosely bound.", "°C": [200, 300, 400], "forward": {"rev-vdW-DF2_zero_point_change_to_the_top_eV": 0.01, "rev-vdW-DF2_prefactor_over_the_top_at_300_°C_per_s": "3.5e+12", "log10_rate_constant_per_s": {"rev-vdW-DF2": [1.8, 3.6, 5.0], "r²SCAN+rVV10": [0.5, 2.6, 4.1], "optB88-vdW": [1.7, 3.6, 4.9], "RPBE": [1.7, 3.6, 5.0], "range": [1.3, 1.0, 0.9], "range_without_RPBE": [1.3, 1.0, 0.9]}}, "backward": {"rev-vdW-DF2_zero_point_change_to_the_top_eV": -0.08, "rev-vdW-DF2_prefactor_over_the_top_at_300_°C_per_s": "5.1e+10", "log10_rate_constant_per_s": {"rev-vdW-DF2": [0.3, 2.1, 3.3], "r²SCAN+rVV10": [0.8, 2.5, 3.7], "optB88-vdW": [-0.5, 1.4, 2.8], "RPBE": [-3.7, -1.2, 0.6], "range": [4.5, 3.7, 3.1], "range_without_RPBE": [1.3, 1.1, 0.9]}}}, "in_rev-vdW-DF2": {"apart": {"Ir(C2H5)(CO)3*": "Ir to 1 Al and 2 Ir; C to 1 Ir (×2)", "H*": "H to 1 Ir", "Ir(CO)3*": "Ir to 2 Al and 2 Ir; C to 1 Ir (×2)", "C2H6*": "no bond to the slab"}, "along_the_path": {"before": {"eV_against_the_top_on_the_structures_mesh": -0.41, "parting_Ir1–C2_Å": 2.2, "forming_C2–H15_Å": 2.44, "bonded": "Ir to 2 Al and 2 Ir; C to 1 Ir (×2); H to 1 Al"}, "top": {"eV_against_the_top_on_the_structures_mesh": 0.0, "parting_Ir1–C2_Å": 2.37, "forming_C2–H15_Å": 1.63, "bonded": "Ir to 2 Al and 2 Ir; C to 1 Ir (×2)"}, "after": {"eV_against_the_top_on_the_structures_mesh": -1.09, "parting_Ir1–C2_Å": 3.73, "forming_C2–H15_Å": 1.11, "bonded": "Ir to 2 Al and 2 Ir; C to 1 Ir (×2)"}}, "at_the_top": {"bonds_to_the_slab_Å": {"Ir1–Al(s)": [2.53, 2.57], "Ir1–Ir(s)": [2.86, 2.88], "C9–Ir(s)": [2.02], "C11–Ir(s)": [2.02]}, "own_bonds_Å": {"Ir1–C2": 2.37, "C2–C5": 1.52, "Ir1–C9": 2.16, "C9–O10": 1.18, "Ir1–C11": 2.14, "C11–O12": 1.18, "Ir1–C13": 1.93, "C13–O14": 1.15, "Ir1–H15": 1.67}, "bader_charge_e": -1.09, "bader_charges_e": {"Ir1": -0.26, "C2": -0.1, "C5": 0.04, "C9": 0.81, "O10": -1.11, "C11": 0.81, "O12": -1.11, "C13": 0.93, "O14": -1.1}, "work_function_eV": {"clean": 5.22, "with_it": 5.21}, "d_band_centre_of_the_bonded_atoms_when_clean_eV": -1.69, "largest_move_of_a_slab_atom_Å": 0.19, "wavenumbers_cm-1": "794i 43 58 63 69 80 84 86 102 114 137 201 220 243 290 333 375 392 395 433 441 447 486 505 515 648 759 953 973 1004 1147 1222 1361 1418 1429 1435 1793 1814 1954 2025 2925 2980 2997 3013 3080", "structure_Å": "Ir1 0.00 0.00 1.84; C2 -0.94 -1.17 3.66; H3 -0.14 -1.86 3.96; H4 -0.95 -0.29 4.31; C5 -2.31 -1.83 3.64; H6 -2.31 -2.78 3.09; H7 -3.08 -1.18 3.21; H8 -2.62 -2.06 4.68; C9 -1.81 1.17 1.94; O10 -2.43 1.54 2.88; C11 1.67 -1.33 1.94; O12 2.21 -1.83 2.87; C13 0.95 1.33 2.87; O14 1.49 2.07 3.56; H15 -0.93 -1.37 2.05; Al(s) -0.99 -1.38 -0.10; Al(s) 0.92 1.33 -0.11; Ir(s) -1.78 1.21 -0.07; Ir(s) 1.72 -1.26 -0.08"}}, "run_times": ["a search for a fragment's poses with the learned potential PET-MAD (78 atoms): 1,144 s on 16 vCPUs (Intel Xeon).", "a search for a step's saddles with the learned potential PET-MAD (79 atoms): 1,340 s on 16 vCPUs (Intel Xeon).", "rev-vdW-DF2 search for a saddle and its ends in our DFT code, with the learned potential PET-MAD choosing the steps (79 atoms): 744 s on 16 vCPUs (AMD EPYC).", "rev-vdW-DF2 relaxation of a slab in our DFT code (64 atoms): 18 s on 16 vCPUs (AMD EPYC).", "rev-vdW-DF2 single point on a slab in our DFT code, with a search for lower electronic states, 3 runs (64 to 79 atoms): 13 to 263 s each on 16 vCPUs (AMD EPYC, Intel Xeon).", "r²SCAN+rVV10 single point on a slab in our DFT code, with a search for lower electronic states, 2 runs (64 to 79 atoms): 79 to 128 s each on 16 vCPUs (AMD EPYC).", "optB88-vdW single point on a slab in our DFT code, with a search for lower electronic states, 2 runs (64 to 79 atoms): 30 to 122 s each on 16 vCPUs (AMD EPYC, Intel Xeon).", "RPBE single point on a slab in our DFT code, with a search for lower electronic states, 2 runs (64 to 79 atoms): 19 to 34 s each on 16 vCPUs (AMD EPYC).", "searches for saddles and their ends with a learned potential, and not DFT (79 atoms): 21 s on one shared H100.", "rev-vdW-DF2 force constants of an adsorbate by finite differences in our DFT code, 3 runs (79 atoms): 492 to 1,154 s each on 16 vCPUs (Intel Xeon)."]}